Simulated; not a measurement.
{"formula": "CsBSe3", "space_group": "P2_1/c", "property": "refractive index and optical absorption", "method": {"name": "r²SCAN+rVV10 by independent particles, moved to HSE06's gap, without excitons, local fields, phonons or spin–orbit coupling", "program": "dft", "known_error": "In our tests on 54 crystals with direct gaps over 1.2 eV, it missed the refractive index measured below the gap by 3% on average, while Abbe numbers were about a quarter too high, and absorption near the edge was often only half the measured."}, "notes": ["The onsets share the error of HSE06's gap. In our tests on 150 semiconductors to which it gave 1 to 4 eV, HSE06 missed the measured gap by 0.3 eV on average, and was up to about 1 eV too narrow in ionic ones.", "Coordinates of k are in the reciprocal axes of the conventional cell.", "The remaining notes are on the crystal's structure and ground state.", "The gap in r²SCAN+rVV10 is typically 20 to 30% too narrow, by our tests."], "structure": {"cell": {"a": 7.515, "b": 12.747, "c": 6.162, "beta": 107.02}, "sites": [["Cs", "4e", 0.241, 0.0768, 0.2879], ["B", "4e", 0.2011, 0.7297, 0.1542], ["Se", "4e", 0.0437, 0.6935, 0.8315], ["Se", "4e", 0.2959, 0.5923, 0.3189], ["Se", "4e", 0.4382, 0.6824, 0.6622]], "relaxed_in": "r²SCAN+rVV10", "starting_structure": "a measured one from the Crystallography Open Database"}, "values": {"refractive_index_at_long_wavelengths": 2.22, "electronic_permittivity": 4.91, "refractive_index_at_589_nm": 2.34, "refractive_index_at_589_nm_by_polarisation": {"along a": 2.14, "along b": 2.24, "perpendicular to the ab plane": 2.62}, "birefringence_at_long_wavelengths": 0.353, "birefringence_at_589_nm": 0.474, "abbe_number": 10, "onset_of_direct_absorption_at_1_per_μm_eV": 2.88, "onset_above_band_gap_eV": 0.24, "onset_of_direct_absorption_at_10_per_μm_eV": 3.11, "direct_absorption_at_589_nm_per_μm": 0, "efficiency_of_an_ideal_solar_cell_0.5_μm_thick_by_direct_absorption_percent": 5.8}, "ground_state": {"method": "r²SCAN+rVV10", "program": "dft", "energy_above_hull_meV_per_atom": 0, "magnetic_order": "none"}, "notes_on_the_results": {"notes": ["Every transition is moved up by 0.71 eV, which makes the least direct gap 2.76 eV, as in HSE06. The band gap in HSE06 is 2.64 eV, and without phonons nothing is absorbed between the two.", "The transition across r²SCAN+rVV10's least direct gap, at a point near k = (0.13, 0, −0.21), is weak: its Kane energy 2|p|²/m is 0.03 eV, as a mean over polarisations. The first transition at that point whose mean Kane energy is 1 eV or more lies 2.01 eV higher.", "Some polarisation reaches 1 per μm at 2.82 eV, and at 3.01 eV all of them do, a spread of 0.19 eV. The first polarisation lies at 5° from c and the last nearly perpendicular to the bc plane, 77° apart.", "Up to 10 eV, the mean ε₂, smoothed, has peaks of 2.6 at 3.3 eV and 8.3 at 6.8 eV.", "Sunlight (AM1.5G) offers 4.6 mA/cm² above the band gap of 2.64 eV, of which a film 500 nm thick on a mirror, with no reflection at its front, absorbs 2.7 by direct transitions. With only the radiative loss of a perfect absorber with that gap, a film's efficiency would be 5.8%."]}, "run_times": {"this_property": ["HSE06 single point with band energies (20 atoms, 18 k-points, bands at 10 k-points): 41 s on 32 vCPUs (AMD EPYC).", "r²SCAN+rVV10 single point with independent-particle optics, 2 runs (20 atoms, 40 k-points): 28 s (1 k-point for the optics, 37 empty bands) and 5.5 min (100 empty bands) on 16 vCPUs (AMD EPYC).", "Together these used 2.0 vCPU-hours."]}}